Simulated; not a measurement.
{"formula": "Hg4SiS6", "space_group": "Cc", "property": "refractive index and optical absorption", "method": {"name": "r²SCAN by independent particles, moved to HSE06's gap, without excitons, local fields, phonons or spin–orbit coupling", "program": "dft", "known_error": "In our tests on 54 crystals with direct gaps over 1.2 eV, it missed the refractive index measured below the gap by 3% on average, while Abbe numbers were about a quarter too high, and absorption near the edge was often only half the measured."}, "notes": ["If p, d or f levels of Hg form a band edge, spin–orbit coupling mixes them, which can shrink the spread between polarisations.", "The onsets share the error of HSE06's gap. In our tests on 150 semiconductors to which it gave 1 to 4 eV, HSE06 missed the measured gap by 0.3 eV on average, and was up to about 1 eV too narrow in ionic ones."], "caution": "Some of these results are doubtful; see the notes after them.", "structure": {"cell": {"a": 12.466, "b": 7.19, "c": 12.462, "beta": 109.94}, "sites": [["Hg", "4a", 0, 0.0579, 0], ["Hg", "4a", 0.1292, 0.3056, 0.3461], ["Hg", "4a", 0.313, 0.3789, 0.6941], ["Hg", "4a", 0.3334, 0.0953, 0.0076], ["Si", "4a", 0.0612, 0.2324, 0.755], ["S", "4a", 0.1082, 0.4722, 0.6783], ["S", "4a", 0.1323, 0.2696, 0.9353], ["S", "4a", 0.1323, 0.0069, 0.207], ["S", "4a", 0.3187, 0.2548, 0.5051], ["S", "4a", 0.3812, 0.2592, 0.2043], ["S", "4a", 0.4415, 0.2607, 0.8854]], "relaxed_in": "r²SCAN", "starting_structure": "a measured one from the Crystallography Open Database"}, "values": {"refractive_index_at_long_wavelengths": 2.69, "electronic_permittivity": 7.25, "refractive_index_at_589_nm": 2.88, "refractive_index_at_589_nm_by_polarisation": {"at 33° from a": 2.84, "along b": 2.87, "at 53° from c": 2.94}, "birefringence_at_long_wavelengths": 0.055, "birefringence_at_589_nm": 0.099, "abbe_number": null, "onset_of_direct_absorption_at_1_per_μm_eV": 1.36, "onset_above_band_gap_eV": 0.08, "onset_of_direct_absorption_at_10_per_μm_eV": 2.58, "direct_absorption_at_589_nm_per_μm": 7.2, "efficiency_of_an_ideal_solar_cell_0.5_μm_thick_by_direct_absorption_percent": 30.6}, "ground_state": {"method": "r²SCAN", "program": "dft", "energy_above_hull_meV_per_atom": 13, "magnetic_order": "none"}, "notes_on_the_results": {"notes": ["Every transition is moved up by 0.56 eV, which makes the least direct gap 1.30 eV, as in HSE06. The band gap in HSE06 is 1.28 eV, and without phonons nothing is absorbed between the two.", "The transition across r²SCAN's least direct gap, at Γ, is allowed: its Kane energy 2|p|²/m is 2.38 eV, as a mean over polarisations. That is summed over the 3 transitions within about 0.03 eV of the lowest. Another strong transition lies only 0.12 eV higher, and isn't counted.", "Some polarisation reaches 1 per μm at 1.32 eV, and at 1.50 eV all of them do, a spread of 0.17 eV. The first polarisation lies at 27° from c and the last along b, 90° apart.", "Up to 8 eV, the mean ε₂, smoothed, has a peak of 7.5 at 4.3 eV.", "Light of 589 nm lies above the direct gap, so the index there is the real part of a complex one, which we haven't tested and which can change fast with the wavelength. The mean index rises by 0.0061 from 656 to 486 nm, for an Abbe number of 308.3, which doesn't count, since the crystal absorbs at or near those wavelengths.", "Sunlight (AM1.5G) offers 36.2 mA/cm² above the band gap of 1.28 eV, of which a film 500 nm thick on a mirror, with no reflection at its front, absorbs 33.7. With only the radiative loss of a perfect absorber with that gap, a film's efficiency would be 30.6%.", "The remaining notes are on the crystal's structure and ground state.", "Without spin–orbit coupling, a narrow gap in r²SCAN of a compound of Sb, Te, Hg or Tl can be too wide as well as too narrow."]}, "run_times": {"this_property": ["HSE06 single point with band energies (22 atoms, 32 k-points, bands at 1 k-point): 88 s on 32 vCPUs (AMD EPYC).", "r²SCAN single point with independent-particle optics, 2 runs (22 atoms, 64 k-points): 31 s (1 k-point for the optics, 33 empty bands) and 33 min (97 empty bands) on 16 vCPUs (AMD EPYC).", "Together these used 9.6 vCPU-hours."]}}